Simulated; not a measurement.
{"formula": "Ti6MoAl", "space_group": "R-3m", "property": "altermagnetism and spin splitting", "method": {"name": "r²SCAN", "program": "dft", "known_error": "Its classing of a given order agreed with a second analysis for all 137 antiferromagnets in our tests, so it is as sure as the calculated order and structure."}, "notes": ["In the calculated order, spins are parallel out to 4.58 Å, and opposed in all of the Ti2–Ti2 pairs at 4.69 Å and in all of the Ti1–Ti2 pairs at 5.30 Å. An element's sites are numbered as they come in the structure. The real crystal's pattern can be another.", "The remaining notes are on the crystal's structure and ground state.", "r²SCAN can give a metal moments that are too large, or that the real one lacks, and can choose the wrong order."], "values": {"is_altermagnet": false, "largest_spin_moment_within_a_sphere_μB": 1.22}, "structure": {"cell": {"a": 4.583, "c": 22.28}, "sites": [["Ti", "6c", 0, 0, 0.1195], ["Ti", "6c", 0, 0, 0.2466], ["Ti", "6c", 0, 0, 0.369], ["Mo", "3a", 0, 0, 0], ["Al", "3b", 0, 0, 0.5]], "relaxed_in": "r²SCAN", "starting_structure": "a calculated one from the Alexandria database"}, "ground_state": {"method": "r²SCAN", "program": "dft", "energy_above_hull_meV_per_atom": 44, "magnetic_order": "antiferromagnetic"}, "notes_on_the_results": {"notes": ["It isn't an altermagnet, since a translation takes one spin's atoms to the other's, which makes the two spins' bands the same at every k-point. None of the orders that were searched is one."]}}